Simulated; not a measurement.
{"formula": "Na6HfF12", "space_group": "P-1", "property": "refractive index and optical absorption", "method": {"name": "r²SCAN by independent particles, moved to HSE06's gap, without excitons, local fields, phonons or spin–orbit coupling", "program": "dft", "known_error": "We have no test on magnets, and in our tests on 54 other crystals with direct gaps over 1.2 eV, it missed the refractive index measured below the gap by 3% on average."}, "notes": ["The onsets share the error of HSE06's gap. We have no test on such magnets, and in our tests on 44 magnetic insulators of 3d metals HSE06 missed the measured gap by 0.7 eV on average.", "The remaining notes are on the crystal's structure and ground state.", "Where the moments lie on non-metals, the gap in r²SCAN can be far narrower than a hybrid functional's.", "r²SCAN can choose the wrong magnetic order, or give one to a crystal that really has none."], "caution": "Some of these results are doubtful; see the notes after them.", "values": {"refractive_index_at_long_wavelengths": 1.59, "electronic_permittivity": 2.54, "refractive_index_at_589_nm": 2.45, "refractive_index_at_589_nm_by_polarisation": {"at 44° from c": 1.4, "at 46° from a": 1.54, "at 37° from b": 3.71}, "birefringence_at_long_wavelengths": 0.534, "birefringence_at_589_nm": 2.309, "abbe_number": null, "onset_of_direct_absorption_at_1_per_μm_eV": 2.11, "onset_above_band_gap_eV": 0.0, "onset_of_direct_absorption_at_10_per_μm_eV": 2.26, "direct_absorption_at_589_nm_per_μm": 0, "efficiency_of_an_ideal_solar_cell_0.5_μm_thick_by_direct_absorption_percent": 17.8}, "structure": {"cell": {"a": 6.443, "b": 6.508, "c": 6.607, "alpha": 102.79, "beta": 95.38, "gamma": 100.01}, "sites": [["Na", "2i", 0.1586, 0.2868, 0.6123], ["Na", "2i", 0.3135, 0.6086, 0.1233], ["Na", "2i", 0.3859, 0.8284, 0.7016], ["Hf", "1a", 0, 0, 0], ["F", "2i", 0.0383, 0.9276, 0.696], ["F", "2i", 0.0692, 0.3041, 0.9771], ["F", "2i", 0.1253, 0.5526, 0.4337], ["F", "2i", 0.3034, 0.9782, 0.0659], ["F", "2i", 0.4162, 0.5396, 0.8023], ["F", "2i", 0.4649, 0.143, 0.5878]], "relaxed_in": "r²SCAN", "starting_structure": "a calculated one from the Alexandria database"}, "ground_state": {"method": "r²SCAN", "program": "dft", "energy_above_hull_meV_per_atom": 58, "magnetic_order": "antiferromagnetic", "kind_of_order_is_decided_in_this_method": false}, "notes_on_the_results": {"notes": ["Every transition is moved up by 1.26 eV, which makes the least direct gap 2.11 eV, as in HSE06. That is also its band gap, to within 0.02 eV.", "The transition across r²SCAN's least direct gap is weak: its Kane energy 2|p|²/m is 0.02 eV, as a mean over polarisations. No transition at that point up to 3.0 eV higher has a mean Kane energy of 1 eV.", "Some polarisation reaches 1 per μm at 2.11 eV, and each has done so by 2.61 eV. But they don't all reach it at once until 8.53 eV.", "Up to 9 eV, the mean ε₂, smoothed by 0.1 eV, has peaks of 6.7 at 2.3 eV, 0.54 at 4.0 eV, 1.6 at 4.4 eV and 1.1 at 4.8 eV.", "The mean index doesn't rise from 656 nm to 486, where it is 1.93 and 0.19, so it has no Abbe number.", "Sunlight (AM1.5G) offers 12.4 mA/cm² above the band gap of 2.10 eV, of which a film 500 nm thick on a mirror, with no reflection at its front, absorbs 10.7. With only the radiative loss of a perfect absorber with that gap, a film's efficiency would be 17.8%. That is as uncertain as the absorption near the edge.", "The shift exceeds the gap that it corrects, so the strength of the absorption near the edge is uncertain. Where that absorption is strong, the index is uncertain too, even at long wavelengths. In a magnet one shift for all transitions is crude, and those within an ion's own shell, which colour many such crystals, are missing.", "The remaining notes are on the crystal's structure and ground state.", "The crystal's relaxation began in space group R-3 with 19 atoms in the primitive cell, and didn't keep that symmetry.", "Against the structure on which the magnetic orders were first compared, the lowest one's relaxation strains the crystal by up to 5.2% and shifts atoms by up to 0.25 Å."]}, "run_times": {"this_property": ["HSE06 single point with band energies (38 atoms, 18 k-points, bands at 6 k-points, spin-polarised): 90 s on 32 vCPUs (Intel Xeon).", "r²SCAN single point with independent-particle optics (38 atoms, 6×6×6 k-mesh, 287 bands, k·p interpolation between the k-points, spin-polarised): 7.9 min on 16 vCPUs (Intel Xeon).", "r²SCAN single point with independent-particle optics (38 atoms, 6×6×6 k-mesh, 1 k-point for the optics, 59 empty bands, spin-polarised): 8.9 min on 16 vCPUs (Intel Xeon).", "Together these used 5.3 vCPU-hours."]}}